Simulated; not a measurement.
{"formula": "Ba2Mg5Sn3", "space_group": "Ibam", "property": "electric field gradients and quadrupole couplings", "method": {"name": "r²SCAN", "program": "dft", "known_error": "In our tests on 74 crystals, 83 quadrupole couplings of various elements lay typically 10% from the measured ones, and within 25% four times in five, though small ones can be far off."}, "notes": ["The gradients are for atoms at rest. Vzz is the tensor's principal value of largest size. A coupling is the size of eQVzz/h, for the isotope's tabulated quadrupole moment Q (Stone, IAEA, INDC(NDS)-0833, 2021). A site's number counts its element's sites in the structure's order.", "Spin–orbit coupling is left out, which can move the gradients at and beside Sn. In our tests it moved some heavy elements' by next to nothing, and Bi's in Bi₂Se₃ by over half."], "caution": "Some of these results are doubtful; see the notes after them.", "values": {"sites": {"Ba": {"Vzz_1e21_V_per_m2": 2.92, "asymmetry": 0.49, "isotope": "137Ba", "quadrupole_coupling_size_MHz": 16.6, "highest_NQR_line_MHz": 8.65}, "Mg1": {"Vzz_1e21_V_per_m2": 0.15, "asymmetry": 0.98, "isotope": "25Mg", "quadrupole_coupling_size_MHz": 0.716, "highest_NQR_line_MHz": 0.19}, "Mg2": {"Vzz_1e21_V_per_m2": -0.67, "asymmetry": 0.59, "Vzz_axis": "at 36° to its shortest bond (to Sn)", "isotope": "25Mg", "quadrupole_coupling_size_MHz": 3.21, "highest_NQR_line_MHz": 0.909}, "Mg3": {"Vzz_1e21_V_per_m2": 0.82, "asymmetry": 0.69, "Vzz_axis": "along c", "isotope": "25Mg", "quadrupole_coupling_size_MHz": 3.96, "highest_NQR_line_MHz": 1.1}, "Sn1": {"Vzz_1e21_V_per_m2": -19.5, "asymmetry": 0.36}, "Sn2": {"Vzz_1e21_V_per_m2": 0.85, "asymmetry": 0.85}}}, "structure": {"cell": {"a": 12.426, "b": 13.946, "c": 6.868}, "sites": [["Ba", "8j", 0.2408, 0.3766, 0], ["Mg", "4a", 0, 0, 0.25], ["Mg", "8g", 0, 0.2351, 0.25], ["Mg", "8j", 0.1285, 0.6241, 0], ["Sn", "4b", 0.5, 0, 0.25], ["Sn", "8j", 0.1412, 0.122, 0]], "relaxed_in": "r²SCAN", "starting_structure": "a calculated one from the Alexandria database"}, "ground_state": {"method": "r²SCAN", "program": "dft", "energy_above_hull_meV_per_atom": 41, "magnetic_order": "none"}, "notes_on_the_results": {"notes": ["At Ba, Sn1 and Sn2, a coarser mesh of k-points may change the gradient by up to a quarter, or by 0.04 × 10²¹ V/m² where it is small.", "Where the asymmetry is near 1, Vzz's sign and axis say little."]}, "run_times": {"this_property": ["r²SCAN single point with electric field gradients, 2 runs (20 atoms): 11 s (144 k-points) and 16 s (375 k-points) on 16 vCPUs (AMD EPYC)."]}}